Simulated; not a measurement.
{"formula": "Hf4GeN2", "space_group": "Cmcm", "property": "optical response and colour of a metal", "method": {"name": "r²SCAN", "program": "dft", "known_error": "In our tests on 21 metals, its reflectance near 633 nm missed the measured one by 4 percentage points in the median, but by 19 to 28 in copper, TiN and AuAl₂, and in an earlier test by 38 in VN."}, "notes": ["The spectrum is that of independent particles, without local fields or spin–orbit coupling. The free electrons' damping isn't calculated, but taken as 0.1 eV. The transitions between bands are smeared by 0.1 eV, and their lifetimes, which would smooth peaks and dips, are left out.", "A reflectance is a flat surface's at normal incidence, and the colour is that of its mirror reflection in daylight. They and ε are means over polarisations. The film is free-standing and has that mean ε, and the sunlight is AM1.5G. The sphere is far smaller than the wavelength, and a value for a range is a mean over photon energy.", "The lowest plasmon is taken as the first energy at which ε₁ rises through zero with an ε₂ under 2, or under 5 if that zero is sharp. The strongest peak of energy loss can lie far higher. Over 8 eV ε₁ often grazes zero, so the plasmon can be many eV wide, and another zero could have counted. Its energy hasn't been tested against measurement."], "structure": {"cell": {"a": 3.399, "b": 10.841, "c": 11.316}, "sites": [["Hf", "4a", 0, 0, 0], ["Hf", "4c", 0, 0.4216, 0.25], ["Hf", "8f", 0, 0.267, 0.6079], ["Ge", "4c", 0, 0.1069, 0.25], ["N", "8f", 0, 0.3656, 0.0627]], "relaxed_in": "r²SCAN", "starting_structure": "a guess, made by putting other elements into a known structure and scaling its cell"}, "values": {"unscreened_plasma_energy_of_free_electrons_eV": 3.15, "least_unscreened_plasma_energy_over_polarisations_eV": 2.55, "polarisation_of_plasmon_and_onset": "along a", "lowest_plasmon_eV": 19.09, "interband_onset_eV": null, "reflectance_percent": {"450 nm": 43, "550 nm": 52, "633 nm": 52, "650 nm": 53}, "permittivity_at_633_nm": {"ε1": 0.69, "ε2": 19}, "interband_ε2": {"0.5 eV": 38, "0.75 eV": 40, "1 eV": 45, "1.25 eV": 30, "1.5 eV": 24, "2 eV": 19, "3 eV": 11, "5 eV": 7.9}, "colour_CIELAB": {"L*": 77, "a*": -1, "b*": 8, "C*": 8}, "sunlight_absorbed_by_an_opaque_piece_percent": 45, "daylight_through_a_10_nm_film_percent": 27, "width_of_hyperbolic_range_eV": 0.0, "absorption_of_a_small_sphere_in_water_um2_per_um3": {"400 to 700 nm": 17, "700 to 1350 nm": 5.1}, "mean_interband_ε2_from_800_to_2500_nm": 36}, "ground_state": {"method": "r²SCAN", "program": "dft", "energy_above_hull_meV_per_atom": 90, "magnetic_order": "none"}, "notes_on_the_results": {"notes": ["The free electrons' plasma energy is 3.15 eV (3.9 along a, 2.6 along b and 2.9 along c). The plasmon is given for light polarised along a, where the crystal conducts best. That polarisation's ε₁ first rises through zero at 0.66 eV, but with an ε₂ of 31 that is too damped to count as a plasmon. The lowest zero that is sharp, or has little loss, is the plasmon at 19.09 eV.", "Up to 8 eV, the mean ε₂ of the transitions between bands has a local peak of 48 at 0.9 eV. For light polarised along a, the ε₂ of the transitions between bands is already over 1 at 0.3 eV, the lowest energy that is looked at, so no onset is given. A clear window, in which it stays under 1 just above the plasmon, is looked for only where the plasmon lies under 5 eV.", "At 633 nm, by axis, ε is −2.5 + 17i along a, 0.94 + 20i along b and 3.7 + 20i along c. Depending on the polarisation, it reflects 54% along a, 53% along b and 51% along c, a contrast of 3 points.", "The absorption of a small sphere of it in water has no strong, clear peak between 0.5 and 5 eV, but rises to 54 μm² per μm³ by 5 eV. The sphere's plasmon needs ε₁ near −3.5 and a small ε₂.", "From 0.99 eV to 2.59 eV, ε₁ is negative for one polarisation and positive for another, and that is the widest of several such stretches. But to count as hyperbolic it has to be larger in size than ε₂ in both, and no such range is 0.05 eV wide. Within that stretch it comes nearest at 1.32 eV, where ε is −7.1 + 29i along a, −6.7 + 29i along b and 6.3 + 25i along c."]}, "run_times": {"this_property": ["r²SCAN single point with independent-particle optics (14 atoms, 324 k-points, 233 bands, k·p interpolation between the k-points): 3.9 min on 4 vCPUs (AMD EPYC)."]}}